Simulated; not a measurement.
{"formula": "Ba2MgHfSe5", "space_group": "Cmc2_1", "property": "effective masses", "method": {"name": "r²SCAN+rVV10 without spin–orbit coupling or phonons, as the bare bands' conductivity masses, averaged over each edge's carriers at 300 K", "program": "The DFT code and BoltzTraP2 26.3.1", "known_error": "In our tests against HSE06 with spin–orbit coupling, r²SCAN's mean masses were 8% off for the electrons of 12 semiconductors and 13% off for the holes of nine, which were mostly too light."}, "notes": ["A carrier's mass is the harmonic mean over directions.", "The distance to the next band is the least at one k-point, among the states within 0.1 eV of the edge.", "Coordinates of k are in the reciprocal axes of the conventional cell.", "The remaining notes are on the crystal's structure and ground state.", "The gap in r²SCAN+rVV10 is typically 20 to 30% too narrow, by our tests.", "With spin–orbit coupling a gap in r²SCAN+rVV10 is usually too narrow, so it needn't be nearer the real one than the gap without."], "caution": "The crystal's structure or ground state is in some doubt; see the notes after the results.", "structure": {"cell": {"a": 4.162, "b": 18.431, "c": 13.273}, "sites": [["Ba", "4a", 0, 0.1082, 0], ["Ba", "4a", 0, 0.1298, 0.3763], ["Mg", "4a", 0, 0.443, 0.2364], ["Hf", "4a", 0, 0.2113, 0.6659], ["Se", "4a", 0, 0.0653, 0.629], ["Se", "4a", 0, 0.2828, 0.0333], ["Se", "4a", 0, 0.3051, 0.3032], ["Se", "4a", 0, 0.3513, 0.6833], ["Se", "4a", 0, 0.4979, 0.9041]], "relaxed_in": "r²SCAN+rVV10", "starting_structure": "a calculated one from the Alexandria database"}, "values": {"electron_mass_mₑ": 0.5, "electron_masses_by_direction_mₑ": {"along a": 0.21, "along c": 1.0, "along b": 4.0}, "electron_density_of_states_mass_mₑ": 0.83, "effective_density_of_conduction_states_at_300_K_per_cm3": 1.9e+19, "conduction_bottom_at": "zone-boundary point k = (0, 1, 0)", "distance_to_the_next_conduction_band_eV": 0.19, "hole_mass_mₑ": 1.4, "hole_masses_by_direction_mₑ": {"along b": 1.0, "along c": 1.5, "along a": 2.1}, "hole_density_of_states_mass_mₑ": 1.5, "effective_density_of_valence_states_at_300_K_per_cm3": 4.7e+19, "valence_top_at": "Γ", "distance_to_the_next_valence_band_eV": 0.03}, "ground_state": {"method": "r²SCAN+rVV10", "program": "dft", "energy_above_hull_meV_per_atom": 45, "magnetic_order": "none"}, "notes_on_the_results": {"notes": ["The remaining notes are on the crystal's structure and ground state.", "The ground state's band edges weren't searched for again with spin–orbit coupling, so its gap with that may be too wide."]}, "run_times": {"this_property": ["r²SCAN+rVV10 single point with band energies, 6 runs (18 atoms, 20 k-points): from 17 s (bands at 28 k-points) to 2.3 min (bands at 320 k-points) on 16 vCPUs (AMD EPYC), summing to 8.4 min.", "BoltzTraP2, band interpolation and Boltzmann transport (18 atoms, 9 bands, 477 irreducible k-points): 14 s on 4 vCPUs (AMD EPYC).", "Together these used 2.3 vCPU-hours."]}}